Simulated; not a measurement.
{"formula": "Rb2SnBr6", "space_group": "Fm-3m", "property": "an insulator's gap by GW with its levels iterated, and r²SCAN's screening held", "method": {"name": "evGW₀, starting from the crystal as relaxed in r²SCAN+rVV10", "program": "VASP 6.6.1; our DFT code", "as_run": ["evGW₀, by VASP on top of our DFT code's G₀W₀, on the structure that r²SCAN+rVV10 relaxed in our DFT code, without spin–orbit coupling or phonons. The levels in G are iterated, while the orbitals and the screening stay r²SCAN's."], "by_quantity": ["band gap, least direct gap: evGW₀"], "in_general": "The quasiparticle levels are put back into the Green's function until they reproduce themselves, while the orbitals and the screening stay r²SCAN's. That suits s and p semiconductors, and fails where r²SCAN's bands are poor. Spin–orbit coupling and phonons are left out. On nine simple solids it missed measured gaps, with phonons' effect removed, by 0.1 eV on average and 0.4 at worst. Our DFT code calculates the first step and VASP the further cycles. Our own scripts extrapolate the first step in plane waves and k-points, add the cycles' change, and interpolate onto denser bands."}, "notes": ["evGW₀, by VASP on top of our DFT code's G₀W₀, on the structure that r²SCAN+rVV10 relaxed in our DFT code, without spin–orbit coupling or phonons. The levels in G are iterated, while the orbitals and the screening stay r²SCAN's."], "structure": {"cell": {"a": 10.588}, "sites": [["Rb", "8c", 0.25, 0.25, 0.25], ["Sn", "4a", 0, 0, 0], ["Br", "24e", 0.2468, 0, 0]], "relaxed_in": "r²SCAN+rVV10", "starting_structure": "a calculated one from the Materials Project"}, "values": {"band_gap_by_evGW₀_in_eV": 3.79, "least_direct_gap_by_evGW₀_in_eV": 3.79}, "notes_on_the_results": {"notes": ["Band gap by evGW₀: 3.79 eV, direct, at Γ. Other k-points, in another valley or along a flat band, lie so near an edge in energy that whether the gap is direct is too close to tell. Taken at face value, the valence band is about as high at a point near k = (0.67, 0, 0) as at Γ. Here k is in the reciprocal axes of the conventional cell.", "Between the two edge states r²SCAN gives a gap of 1.58 eV, one step of GW from it gives 3.51 and evGW₀ gives 3.79.", "One step keeps only the share Z of the correction, 0.78 at the top and 0.81 at the bottom, and iterating the levels restores part of the rest.", "Convergence: the first step is our DFT code's, extrapolated in its k-mesh and basis, with a remainder that is fitted to higher cutoffs in small cells. What the cycles add to it is VASP's, on 8 k-points with the screening cut off at 100 eV. The numerical error is about ±0.10 eV, its largest part from the first step's extrapolations.", "Spin–orbit coupling narrows r²SCAN's gap by 0.09 eV, which isn't included."], "on_the_method": {"caveats": ["The numerical error is about ±0.10 eV, its largest part from the first step's extrapolations."], "uncertainty_of_the_calculation": {"band gap": "0.1 eV"}}}, "run_times": {"this_calculation": ["Our DFT code, G₀W₀@r²SCAN quasiparticle energies with their ground state, 5 runs (9 atoms): from 8 s (4 k-points, 711 bands, 100 eV screening cutoff) to 38 s (4 k-points, 1,499 bands, 165 eV screening cutoff) on 4 vCPUs (AMD EPYC), summing to 82 s.", "Our DFT code, G₀W₀@r²SCAN quasiparticle energies with their ground state (9 atoms, 4 k-points, 2,896 bands, 260 eV screening cutoff): 2.2 min on 16 vCPUs (Intel Xeon).", "Our DFT code, r²SCAN+rVV10 single point with band energies (9 atoms, 3×3×3 k-mesh, bands at 1 k-point): 4 s on 4 vCPUs (AMD EPYC).", "Our DFT code, r²SCAN single point, 2 runs (9 atoms): 6 s (3×3×3 k-mesh) and 6 s (5×5×5 k-mesh) on 4 vCPUs (AMD EPYC).", "Our DFT code, r²SCAN single point with band energies, 2 runs (9 atoms, 3×3×3 k-mesh): 4 s (bands at 2 k-points) and 7 s (bands at 20 k-points) on 4 vCPUs (AMD EPYC).", "Our DFT code, r²SCAN+SOC single point with band energies (9 atoms, 3×3×3 k-mesh, with a search for the band edges over many further k-points): 8 s on 16 vCPUs (Intel Xeon)."]}}